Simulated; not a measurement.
{"material": "amorphous Ta₀.₇La₀.₃O₂.₂ on monolayer MoSe₂", "family": "amorphous insulators on monolayer channels", "design": {"channel": "MoSe2", "host": "Ta", "guest": "La", "share": 0.3, "nitrogen": 0}, "what": "one periodic stack of amorphous Ta₀.₇La₀.₃O₂.₂ and monolayer MoSe₂, with two interfaces", "formula": "La11Mo12Ta25H8O83Se24", "method": "A stack is periodic, with one perfect trigonal prismatic sheet of 12 formula units between the two faces of a film of the insulator. The film was melted and quenched alone by the learned potential PET-MAD, with every mass set to 25 u, and four hydrogens on each face, which extra anions balance (two H₂O in an oxide). Restraints kept it within 21 Å, the anions apart, and each hydrogen on an anion near its face. That potential, with D3's dispersion, laid the sheet on the film and set the stack's height. Then r²SCAN+rVV10 relaxed its atoms for up to about eight steps at Γ, and r²SCAN at one other k-point lined up the sheet and the film's middle by the potentials at their atoms. The insulator's edges are medians over 6 cells of the glass alone, which PET-MAD quenched and r²SCAN relaxed. They are from PBE0 with 1/ε∞ of exact exchange, in one snapshot of PET-MAD's zero-point and 300 K vibrations. The sheet is cut from the 2H crystal, as r²SCAN+rVV10 relaxes that. Its edges are the free sheet's in HSE06, each moved as spin–orbit coupling moves r²SCAN's. The code is our DFT code, but for the crystal, the spin–orbit shifts and the glass's ε∞, which are VASP's.", "check_against_measurements": {"summary": "This method failed its check, against 20 barriers for holes by photoemission on MoS₂ and WS₂ of one or more layers. A change of insulator was 1.31 eV off (root mean square), where 0.5 was allowed and predicting no change gives 1.28. The values were 1.0 eV off, and the worst, one each of TiO₂ and ZnO, 2.5 eV. Three changes of channel on silica were 0.95 eV off, against 0.57. Six conduction edges by internal photoemission were from 0.4 eV too low to 1.4 eV too high. These figures are from before hydrogen was tethered to the anions in the melt. The channel's gap, which the barrier for electrons subtracts, is unchecked, as are the density, the permittivity and the bonds.", "properties": {}}, "caveats": ["The barriers rest on the dipoles of the film's faces, which the potential and the assumed amount of hydrogen set, and the standard errors leave that out. The potential feels no long-range field, and nothing keeps a film unpolarised. So a stack's barriers are for the film's middle, between faces whose own can differ by 2 eV. An insulator that is grown on a sheet may meet it quite differently, and its screening of the sheet's gap isn't included.", "A stack has a gap if r²SCAN gives it over 0.3 eV at its one k-point. The others are averaged in, and the mean is unsound if they are the majority.", "By our own rule, a cell is partly crystallised if its cations' strongest Bragg peak is over half a perfect crystal's. Glassy ones have 0.15 to 0.4 of it, and some lie between.", "The hybrid's gaps of these glasses can miss those of real films by about 2 eV either way. Silica's is 9.9 eV against a measured 8.9 (Afanas'ev and Stesmans, 2000).", "The quick quench leaves defects in some films, such as molecules of water, or silicon with under four anions."], "this_stack": {"electron_barrier_ev": 1.298, "hole_barrier_ev": 2.632, "r2scan_gap_at_one_k_point_ev": 2.009}, "mean_of_all_stacks": {"electron_barrier_ev": 1.493, "hole_barrier_ev": 2.435, "percent_with_a_gap": 100.0}, "partly_crystallised": false, "strongest_bragg_peak_of_the_cations": 0.256, "closest_pair_across_without_hydrogen": {"atoms": "Se–O", "angstrom": 3.31}, "hydrogens_on_no_anion": 0, "oxygens_with_two_or_more_hydrogens": 2, "quench_ps": 13.8, "structure_from_learned_potential": {"lattice_angstrom": [[11.46, 0.0, 0.0], [-5.73, 9.924, 0.0], [0.0, 0.0, 28.298]], "sites_fractional": [["Mo", 0.1535, 0.6618, 0.0587], ["Se", 0.818, 0.3281, 0.0017], ["Se", 0.8197, 0.3288, 0.1177], ["Mo", 0.3198, 0.9952, 0.0586], ["Se", 0.986, 0.6614, 0.0004], ["Se", 0.9878, 0.663, 0.117], ["Mo", 0.1533, 0.1621, 0.0585], ["Se", 0.8199, 0.8289, 0.0002], ["Se", 0.8196, 0.8292, 0.1171], ["Mo", 0.3198, 0.4951, 0.0586], ["Se", 0.9863, 0.1625, 0.0002], ["Se", 0.9866, 0.1618, 0.1171], ["Mo", 0.4869, 0.8289, 0.0586], ["Se", 0.1526, 0.4948, 0.0003], ["Se", 0.154, 0.4959, 0.1173], ["Mo", 0.486, 0.3279, 0.0586], ["Se", 0.1532, 0.9953, 0.0], ["Se", 0.1531, 0.9956, 0.117], ["Mo", 0.6532, 0.6621, 0.0588], ["Se", 0.32, 0.3285, 0.0001], ["Se", 0.3196, 0.3286, 0.1169], ["Mo", 0.8197, 0.9957, 0.0586], ["Se", 0.4868, 0.6621, 0.0002], ["Se", 0.4863, 0.662, 0.117], ["Mo", 0.6523, 0.161, 0.0594], ["Se", 0.32, 0.8286, 0.0003], ["Se", 0.3201, 0.8287, 0.1169], ["Mo", 0.8194, 0.4954, 0.0593], ["Se", 0.4868, 0.1614, 0.0004], ["Se", 0.4853, 0.1615, 0.1174], ["Mo", 0.9866, 0.8291, 0.0587], ["Se", 0.6536, 0.4952, 0.0004], ["Se", 0.6514, 0.4948, 0.117], ["Mo", 0.9865, 0.3287, 0.0591], ["Se", 0.6533, 0.9958, 0.0002], ["Se", 0.6531, 0.9944, 0.1174], ["Ta", 0.2593, 0.4754, 0.7021], ["Ta", 0.8117, 0.2372, 0.8455], ["O", 0.9925, 0.8352, 0.5532], ["O", 0.8867, 0.5256, 0.3995], ["Ta", 0.1368, 0.2135, 0.6073], ["O", 0.7715, 0.1984, 0.5363], ["O", 0.354, 0.3557, 0.5857], ["Ta", 0.9816, 0.727, 0.3923], ["La", 0.8825, 0.8552, 0.6276], ["O", 0.82, 0.3726, 0.7079], ["O", 0.7364, 0.5373, 0.4783], ["O", 0.646, 0.2306, 0.3219], ["O", 0.4445, 0.8973, 0.6998], ["O", 0.7388, 0.6524, 0.5759], ["O", 0.6054, 0.2763, 0.4483], ["O", 0.1196, 0.3321, 0.6476], ["O", 0.2024, 0.7379, 0.5939], ["La", 0.283, 0.9324, 0.6364], ["Ta", 0.3994, 0.2073, 0.565], ["O", 0.3544, 0.1338, 0.6961], ["O", 0.7808, 0.2481, 0.3961], ["O", 0.289, 0.4215, 0.4596], ["O", 0.7805, 0.0733, 0.3351], ["O", 0.6187, 0.4178, 0.7434], ["O", 0.1401, 0.1679, 0.3461], ["Ta", 0.4575, 0.1025, 0.455], ["O", 0.8936, 0.1256, 0.8675], ["O", 0.2736, 0.9323, 0.4591], ["O", 0.1113, 0.2625, 0.5441], ["O", 0.0915, 0.0489, 0.4887], ["O", 0.4042, 0.5973, 0.7391], ["Ta", 0.1566, 0.4121, 0.4964], ["O", 0.1632, 0.7537, 0.3814], ["La", 0.6256, 0.6495, 0.7239], ["La", 0.3075, 0.7411, 0.4444], ["O", 0.845, 0.0115, 0.4262], ["Ta", 0.2123, 0.0676, 0.3689], ["O", 0.2854, 0.3234, 0.7127], ["O", 0.8483, 0.1772, 0.786], ["O", 0.9892, 0.277, 0.465], ["O", 0.5315, 0.6312, 0.2861], ["Ta", 0.568, 0.7445, 0.5193], ["O", 0.9544, 0.7286, 0.3297], ["O", 0.8149, 0.3908, 0.8124], ["La", 0.7732, 0.7019, 0.2825], ["O", 0.8053, 0.6585, 0.213], ["O", 0.5477, 0.7612, 0.4488], ["O", 0.387, 0.2047, 0.4987], ["O", 0.3306, 0.199, 0.7838], ["O", 0.0384, 0.1282, 0.7649], ["Ta", 0.2903, 0.8215, 0.3256], ["O", 0.7612, 0.8098, 0.4928], ["La", 0.5567, 0.9561, 0.781], ["O", 0.2421, 0.1237, 0.6082], ["La", 0.5028, 0.4207, 0.4506], ["Ta", 0.8952, 0.0345, 0.8129], ["O", 0.3623, 0.1712, 0.4068], ["Ta", 0.3197, 0.6759, 0.5886], ["O", 0.0052, 0.6258, 0.7467], ["O", 0.9844, 0.9412, 0.8346], ["Ta", 0.626, 0.0762, 0.3501], ["O", 0.4836, 0.5221, 0.3806], ["O", 0.5293, 0.5635, 0.5138], ["O", 0.105, 0.4308, 0.733], ["O", 0.3482, 0.6972, 0.358], ["O", 0.0683, 0.9288, 0.3994], ["Ta", 0.8146, 0.3885, 0.3515], ["O", 0.6479, 0.8014, 0.6594], ["O", 0.8096, 0.6453, 0.7611], ["La", 0.9042, 0.0747, 0.5135], ["O", 0.707, 0.0944, 0.6276], ["O", 0.7088, 0.0203, 0.7159], ["O", 0.5565, 0.1474, 0.7646], ["Ta", 0.7342, 0.8283, 0.4251], ["Ta", 0.8556, 0.6545, 0.5234], ["O", 0.573, 0.375, 0.5637], ["Ta", 0.489, 0.6565, 0.3452], ["O", 0.5668, 0.522, 0.653], ["O", 0.4699, 0.8864, 0.6052], ["La", 0.8313, 0.3813, 0.4783], ["O", 0.5155, 0.0439, 0.5068], ["O", 0.9593, 0.0684, 0.5956], ["O", 0.4027, 0.7486, 0.5201], ["O", 0.0029, 0.7476, 0.471], ["O", 0.1349, 0.9446, 0.7509], ["Ta", 0.5944, 0.9294, 0.664], ["O", 0.6509, 0.811, 0.362], ["O", 0.8074, 0.7259, 0.4043], ["Ta", 0.1338, 0.9231, 0.5048], ["Ta", 0.8212, 0.4791, 0.7564], ["O", 0.2171, 0.7372, 0.2741], ["O", 0.4867, 0.9389, 0.3143], ["La", 0.9073, 0.2317, 0.7027], ["O", 0.9031, 0.354, 0.8981], ["O", 0.5014, 0.6666, 0.584], ["O", 0.6393, 0.1099, 0.8533], ["O", 0.726, 0.8944, 0.8007], ["O", 0.5135, 0.0157, 0.4073], ["O", 0.3021, 0.6002, 0.6499], ["O", 0.1247, 0.5444, 0.4686], ["O", 0.8614, 0.8349, 0.7092], ["O", 0.0838, 0.0908, 0.6731], ["O", 0.89, 0.9573, 0.2879], ["O", 0.266, 0.983, 0.3244], ["O", 0.2172, 0.5167, 0.5543], ["Ta", 0.1812, 0.1331, 0.7291], ["O", 0.0393, 0.7943, 0.6657], ["Ta", 0.9868, 0.7826, 0.7287], ["O", 0.7284, 0.4783, 0.3143], ["Ta", 0.5429, 0.5153, 0.5893], ["O", 0.293, 0.8263, 0.7927], ["Ta", 0.6174, 0.0653, 0.5662], ["La", 0.9764, 0.2171, 0.3804], ["O", 0.2711, 0.991, 0.5507], ["O", 0.9598, 0.3884, 0.3285], ["O", 0.6697, 0.9309, 0.5461], ["O", 0.4982, 0.1325, 0.5946], ["Ta", 0.4731, 0.2357, 0.745], ["O", 0.9079, 0.5377, 0.5412], ["H", 0.8405, 0.9979, 0.3033], ["H", 0.6467, 0.4066, 0.3006], ["H", 0.8478, 0.6329, 0.1891], ["H", 0.9845, 0.0218, 0.2921], ["H", 0.0796, 0.9734, 0.8346], ["H", 0.9482, 0.3337, 0.9226], ["H", 0.2515, 0.8784, 0.7826], ["H", 0.2354, 0.7379, 0.7793]]}, "structure_after_r2scan": {"lattice_angstrom": [[11.46, 0.0, 0.0], [-5.73, 9.924, 0.0], [0.0, 0.0, 28.298]], "sites_fractional": [["Mo", 0.1488, 0.6661, 0.0461], ["Se", 0.8141, 0.3329, 0.9876], ["Se", 0.8147, 0.3327, 0.105], ["Mo", 0.3148, 0.9989, 0.046], ["Se", 0.9814, 0.6657, 0.9875], ["Se", 0.9821, 0.6663, 0.1045], ["Mo", 0.1489, 0.1661, 0.0461], ["Se", 0.8146, 0.8324, 0.9872], ["Se", 0.8145, 0.8326, 0.1048], ["Mo", 0.3146, 0.4992, 0.0461], ["Se", 0.9818, 0.166, 0.9878], ["Se", 0.9813, 0.1658, 0.1046], ["Mo", 0.4816, 0.8329, 0.0459], ["Se", 0.1482, 0.4994, 0.9873], ["Se", 0.1483, 0.4995, 0.1049], ["Mo", 0.4815, 0.3327, 0.046], ["Se", 0.1482, 0.9992, 0.9873], ["Se", 0.1483, 0.9992, 0.1048], ["Mo", 0.6482, 0.6659, 0.046], ["Se", 0.3151, 0.3328, 0.9873], ["Se", 0.315, 0.3327, 0.1048], ["Mo", 0.8142, 0.9987, 0.0459], ["Se", 0.4815, 0.6659, 0.9873], ["Se", 0.4815, 0.6661, 0.1047], ["Mo", 0.6482, 0.1659, 0.0462], ["Se", 0.315, 0.8326, 0.9872], ["Se", 0.3152, 0.8327, 0.1048], ["Mo", 0.8143, 0.4991, 0.0463], ["Se", 0.4817, 0.166, 0.9874], ["Se", 0.4812, 0.1658, 0.1048], ["Mo", 0.9813, 0.8329, 0.046], ["Se", 0.6482, 0.4991, 0.9873], ["Se", 0.6477, 0.4992, 0.105], ["Mo", 0.9814, 0.3333, 0.0461], ["Se", 0.6483, 0.9997, 0.9871], ["Se", 0.6481, 0.999, 0.1048], ["Ta", 0.254, 0.488, 0.7089], ["Ta", 0.837, 0.2059, 0.8323], ["O", 0.9865, 0.844, 0.5581], ["O", 0.8841, 0.5259, 0.4048], ["Ta", 0.1427, 0.2216, 0.6143], ["O", 0.7723, 0.203, 0.5421], ["O", 0.3516, 0.3568, 0.5917], ["Ta", 0.9783, 0.7274, 0.398], ["La", 0.8795, 0.8603, 0.6355], ["O", 0.837, 0.398, 0.7025], ["O", 0.7354, 0.5411, 0.484], ["O", 0.6471, 0.2285, 0.3266], ["O", 0.4313, 0.8866, 0.7027], ["O", 0.7361, 0.6572, 0.5827], ["O", 0.6046, 0.2794, 0.4525], ["O", 0.1279, 0.3475, 0.6515], ["O", 0.2007, 0.7453, 0.6041], ["La", 0.2789, 0.9384, 0.6478], ["Ta", 0.3992, 0.2071, 0.5711], ["O", 0.3896, 0.1748, 0.6964], ["O", 0.779, 0.2471, 0.4014], ["O", 0.2907, 0.436, 0.467], ["O", 0.7819, 0.0734, 0.34], ["O", 0.6435, 0.4127, 0.7593], ["O", 0.1367, 0.1674, 0.352], ["Ta", 0.456, 0.105, 0.4594], ["O", 0.8826, 0.048, 0.8499], ["O", 0.2731, 0.9341, 0.4647], ["O", 0.1105, 0.266, 0.55], ["O", 0.0961, 0.0552, 0.4934], ["O", 0.3962, 0.6178, 0.7469], ["Ta", 0.153, 0.4153, 0.5036], ["O", 0.1603, 0.7521, 0.3867], ["La", 0.6119, 0.6416, 0.7322], ["La", 0.3035, 0.739, 0.45], ["O", 0.8452, 0.0138, 0.4332], ["Ta", 0.2103, 0.0679, 0.3741], ["O", 0.2951, 0.3485, 0.7212], ["O", 0.8818, 0.1521, 0.7731], ["O", 0.9884, 0.2798, 0.4712], ["O", 0.5412, 0.6379, 0.2919], ["Ta", 0.5651, 0.7456, 0.5256], ["O", 0.9488, 0.7288, 0.3356], ["O", 0.8407, 0.3654, 0.805], ["La", 0.7752, 0.6955, 0.2823], ["O", 0.8258, 0.6711, 0.2129], ["O", 0.5458, 0.7629, 0.4556], ["O", 0.3892, 0.2073, 0.5045], ["O", 0.3539, 0.2117, 0.7869], ["O", 0.0806, 0.1143, 0.7778], ["Ta", 0.2887, 0.8218, 0.331], ["O", 0.7583, 0.8078, 0.4992], ["La", 0.5246, 0.9137, 0.7831], ["O", 0.242, 0.1248, 0.6142], ["La", 0.5012, 0.4236, 0.4577], ["Ta", 0.8854, 0.9834, 0.7915], ["O", 0.359, 0.1722, 0.4126], ["Ta", 0.3159, 0.6822, 0.5944], ["O", 0.0236, 0.6486, 0.7596], ["O", 0.9692, 0.861, 0.8069], ["Ta", 0.6258, 0.0743, 0.3552], ["O", 0.4846, 0.5261, 0.3865], ["O", 0.5278, 0.5647, 0.5209], ["O", 0.0901, 0.4327, 0.735], ["O", 0.3472, 0.6971, 0.3631], ["O", 0.0687, 0.9285, 0.4052], ["Ta", 0.8148, 0.3878, 0.3567], ["O", 0.653, 0.8068, 0.6695], ["O", 0.8145, 0.6416, 0.7449], ["La", 0.9065, 0.0764, 0.5201], ["O", 0.7077, 0.0929, 0.6314], ["O", 0.6915, 0.0339, 0.7182], ["O", 0.5388, 0.1132, 0.7703], ["Ta", 0.7329, 0.8305, 0.4318], ["Ta", 0.8522, 0.6598, 0.5296], ["O", 0.5707, 0.3779, 0.57], ["Ta", 0.4909, 0.6597, 0.3504], ["O", 0.5624, 0.5235, 0.6599], ["O", 0.4687, 0.8909, 0.6094], ["La", 0.8305, 0.3868, 0.4846], ["O", 0.5163, 0.0468, 0.5111], ["O", 0.9595, 0.076, 0.6042], ["O", 0.3986, 0.7501, 0.5262], ["O", 0.0009, 0.7499, 0.4773], ["O", 0.1809, 0.9604, 0.7377], ["Ta", 0.5882, 0.9275, 0.6682], ["O", 0.6468, 0.8161, 0.3696], ["O", 0.8072, 0.7296, 0.4104], ["Ta", 0.133, 0.9262, 0.5106], ["Ta", 0.8452, 0.4858, 0.7564], ["O", 0.2128, 0.7369, 0.28], ["O", 0.4855, 0.9386, 0.3191], ["La", 0.9027, 0.2389, 0.6928], ["O", 0.9393, 0.2952, 0.8869], ["O", 0.4984, 0.6695, 0.5904], ["O", 0.6647, 0.0859, 0.8439], ["O", 0.6989, 0.8499, 0.7854], ["O", 0.5104, 0.0165, 0.4121], ["O", 0.3068, 0.6092, 0.6555], ["O", 0.1176, 0.5467, 0.4756], ["O", 0.8931, 0.8867, 0.7233], ["O", 0.0985, 0.1192, 0.6798], ["O", 0.8772, 0.9487, 0.2897], ["O", 0.2642, 0.9827, 0.3299], ["O", 0.2079, 0.5215, 0.5614], ["Ta", 0.2114, 0.1546, 0.7331], ["O", 0.0239, 0.7933, 0.6702], ["Ta", 0.0, 0.8004, 0.7354], ["O", 0.7338, 0.4751, 0.3152], ["Ta", 0.5401, 0.5171, 0.596], ["O", 0.2734, 0.8208, 0.8061], ["Ta", 0.6158, 0.0671, 0.5701], ["La", 0.9752, 0.2181, 0.3864], ["O", 0.2696, 0.9925, 0.5567], ["O", 0.9616, 0.3891, 0.3351], ["O", 0.6697, 0.9329, 0.5513], ["O", 0.5009, 0.1352, 0.5999], ["Ta", 0.4963, 0.236, 0.751], ["O", 0.9048, 0.5431, 0.5476], ["H", 0.832, 0.9901, 0.3077], ["H", 0.6536, 0.4005, 0.3017], ["H", 0.8773, 0.6625, 0.1876], ["H", 0.9711, 0.0171, 0.288], ["H", 0.0438, 0.8995, 0.8292], ["H", 0.9765, 0.2566, 0.9084], ["H", 0.2513, 0.8849, 0.7927], ["H", 0.1981, 0.7359, 0.7955]]}, "definitions": "The barrier for holes is the channel's valence edge less the insulator's, and that for electrons is the insulator's conduction edge less the channel's. By our own rule, the glass's valence edge passes over one filled level for every 20 anions, which in oxides usually puts it 0.2 to 0.7 eV under the highest, and with nitrogen can put it further. Its conduction edge passes over up to as many empty levels that are spread over fewer than ten atoms.", "run_times": ["r²SCAN and HSE06 on the channel in our DFT code, 2 runs (3 to 12 atoms): 10 to 58 s each on 16 vCPUs (AMD EPYC).", "melt, quench and vibrations of the glass with PET-MAD, 6 runs (96 atoms): 793 to 2,011 s each on 4 vCPUs (AMD EPYC, Intel Xeon).", "r²SCAN relaxation of the glass in our DFT code, 6 runs (96 atoms): 142 to 574 s each on 16 vCPUs (AMD EPYC, Intel Xeon).", "levels of the glass in our DFT code, once with HSE06 and twice with dielectric-dependent PBE0, 6 runs (96 atoms): 222 to 411 s each on 16 vCPUs (AMD EPYC, Intel Xeon).", "melt and quench of the film with PET-MAD, 16 runs (127 atoms): 1,519 to 6,025 s each on 4 vCPUs (AMD EPYC).", "relaxation of the sheet on the film with PET-MAD and D3, 16 runs (163 atoms): 392 to 1,162 s each on 4 vCPUs (AMD EPYC).", "r²SCAN+rVV10 relaxation of the stack in our DFT code, 16 runs (163 atoms): 99 to 319 s each on 16 vCPUs (AMD EPYC, Intel Xeon)."]}